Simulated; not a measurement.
{"formula": "Rb3ZrS3", "space_group": "C2/m", "property": "band gap", "method": {"name": "HSE06, without phonons or spin–orbit coupling, but for the values that name the coupling", "program": "dft", "known_error": "In our tests on 27 semiconductors to which it gave under 1 eV, HSE06 missed the measured gap by 0.2 eV on average."}, "notes": ["Coordinates of k are in the reciprocal axes of the conventional cell."], "structure": {"cell": {"a": 8.938, "b": 13.39, "c": 7.955, "beta": 102.62}, "sites": [["Rb", "4g", 0, 0.1725, 0], ["Rb", "4h", 0, 0.266, 0.5], ["Rb", "4i", 0.3859, 0, 0.1462], ["Zr", "4i", 0.166, 0, 0.6386], ["S", "4i", 0.0997, 0, 0.314], ["S", "8j", 0.2056, 0.3522, 0.2249]], "relaxed_in": "r²SCAN+rVV10", "starting_structure": "a calculated one from the Open Quantum Materials Database"}, "values": {"band_gap_eV": 0.86, "gap_type": "indirect", "valence_top_at": "zone-boundary point k = (0.5, 0.5, 0)", "conduction_bottom_at": "Γ", "least_direct_gap_eV": 1.05, "least_direct_gap_at": "Γ", "band_gap_with_spin_orbit_eV": 0.86}, "ground_state": {"method": "r²SCAN+rVV10", "program": "dft", "energy_above_hull_meV_per_atom": 45, "band_gap_eV": 0.52, "magnetic_order": "none"}, "notes_on_the_results": {"notes": ["Spin–orbit coupling doesn't change the gap in r²SCAN on this structure, and so is taken not to change HSE06's."]}, "run_times": {"this_property": ["HSE06 single point with band energies (14 atoms, 36 k-points, bands at 5 k-points): 25 s on 32 vCPUs (AMD EPYC).", "r²SCAN single point (14 atoms, 3×3×3 k-mesh): 16 s on 4 vCPUs (Intel Xeon).", "r²SCAN single point (14 atoms, 96 k-points): 12 s on 16 vCPUs (Intel Xeon).", "r²SCAN single point with band energies, 2 runs (14 atoms, 60 k-points): 11 s (bands at 23 k-points) and 24 s (bands at 98 k-points) on 16 vCPUs (Intel Xeon).", "r²SCAN+SOC single point with band energies (14 atoms, 36 k-points, with a search for the band edges over many further k-points): 20 s on 16 vCPUs (Intel Xeon).", "Together these used 32 vCPU-minutes.", "Of these, the runs added for a study of the band edges with spin–orbit coupling (methods run: r²SCAN, r²SCAN+SOC) used 19 vCPU-minutes.", "A calculation may also rest on runs that weren't added for it."]}}